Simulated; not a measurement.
{"formula": "CdGaSbSe", "space_group": "R3m", "property": "point defect", "of": {"defect": "interstitial H"}, "method": {"name": "HSE06 supercell at one k-point, with the atoms held where r²SCAN+rVV10 left them after a search in PBEsol, and corrected for its size", "program": "VASP 6.6.1, with our DFT code for the band gap and the permittivities, and pydefect 0.10.1 for the correction", "known_error": "Hydrogen's levels were 0.09 eV from measured ones on average in eight semiconductors."}, "notes": ["Charges from +1 to −1 were calculated, in a supercell of 48 atoms whose images lie 11.4 Å apart. There, at one mean-value k-point, away from Γ, VASP relaxed twelve defect structures with PBEsol, and then, with r²SCAN+rVV10, the best at each charge that the defect held. A relaxation stops, often at its first step in the second functional, once it is predicted to gain under 4 meV more in the first or 8 meV in the second, and that gain is counted. One that runs out of steps may have up to 50 meV left. The size correction (after Kumagai and Oba) uses a static permittivity of 12.5 to 12.9 by axis.", "Only its likeliest places were calculated, so a lower one may have been missed. Only the nearest neighbours are listed, so longer bonds may be left out.", "The remaining notes are on the crystal's structure and ground state.", "Without spin–orbit coupling, a narrow gap in r²SCAN+rVV10 of a compound of Sb, Te, Hg or Tl can be too wide as well as too narrow.", "With spin–orbit coupling a gap in r²SCAN+rVV10 is usually too narrow, so it needn't be nearer the real one than the gap without."], "caution": "Some of these results are doubtful; see the notes after them.", "structure": {"cell": {"a": 4.305, "c": 21.238}, "sites": [["Cd", "3a", 0, 0, 0], ["Ga", "3a", 0, 0, 0.4956], ["Sb", "3a", 0, 0, 0.8692], ["Se", "3a", 0, 0, 0.3799]], "relaxed_in": "r²SCAN+rVV10", "starting_structure": "a guess, made by putting other elements into a structure that a learned potential had relaxed, and scaling its cell"}, "values": {"host_band_gap_eV": 0.97, "stable_charges": [1, -1], "further_charges_may_be_stable": true, "transition_levels": [{"charges": "+1/-1", "above_valence_band_eV": 0.96, "below_conduction_band_eV": 0.01}]}, "ground_state": {"method": "r²SCAN+rVV10", "program": "our DFT code", "energy_above_hull_meV_per_atom": 13, "magnetic_order": "none"}, "notes_on_the_results": {"notes": ["VASP then ran HSE06 on three of the defect's structures and on the perfect cell, with the atoms held. Those are the states that were stable in r²SCAN or might become so, and the hybrid hasn't tested any other charge. The valence-band top is the perfect cell's highest level, moved by r²SCAN's step from its k-point to the true top, and the gap of 1.0 eV is HSE06's by our DFT code. These values leave out spin–orbit coupling, which narrows the ground state's gap by 0.20 eV.", "As the Fermi level rises through the gap, the defect's charge goes from +1 to −1. (+1/−1) lies 0.96 eV above the valence-band top and 0.01 eV below the conduction-band bottom. It takes more than one electron at once, but there the charge 0 lies 0.00 eV higher by a hydrogen-like estimate, so near that a negative U isn't shown.", "Counting from the valence-band top, the study from r²SCAN+rVV10's energies, in the same gap, has (+1/−1) at 0.76 eV.", "At a charge of +1, it has 1 Sb at 1.74 Å and 1 Cd at 2.03 Å. At a charge of −1, it has 1 Ga at 1.60 Å, and one Ga atom has moved 0.9 Å towards it.", "The level (+1/−1) lies so near the conduction-band bottom that the charge −1 may not be stable."]}, "run_times": {"this_property": ["Our DFT code, r²SCAN single point, 2 runs (4 atoms): 6 s (108 k-points) and 8 s (392 k-points) on 4 vCPUs (AMD EPYC).", "Our DFT code, r²SCAN single point with band energies, 4 runs (4 atoms, 196 k-points): from 7 s (bands at 21 k-points) to 24 s (bands at 150 k-points) on 4 vCPUs (AMD EPYC), summing to 47 s.", "Our DFT code, HSE06 single point with band energies (4 atoms, 196 k-points, bands at 3 k-points): 65 s on 16 vCPUs (AMD EPYC).", "Our DFT code, r²SCAN single point with band energies (4 atoms, 196 k-points, bands at 4 k-points): 8 s on 4 vCPUs (AMD EPYC).", "Our DFT code, r²SCAN DFPT Γ-point phonons, permittivity and Born charges with their ground state (4 atoms, 392 k-points, further k-points of its own for the field's response): 49 s on 16 vCPUs (AMD EPYC).", "pydefect, finite-size charge corrections, 14 runs: 2 to 3 s each on 4 vCPUs, summing to 29 s.", "Its runs, timed or not, include those on the perfect crystal, and the semilocal search for the defect's structures."]}}